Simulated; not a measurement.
{"series": "2 H at the O vacancy of amorphous Al₂O₃ in a stack of amorphous Al₂O₃ on amorphous InGaZn₄O₇, by its depth at interface 1, amorphous InGaZn₄O₇ under amorphous Al₂O₃", "what_changes": "its depth, and with it the local bonds and strain, which differ from site to site", "about": "These values are gathered from the members' own records, and the series may have further members that aren't given here. A pair of members is compared in the methods that have both. The methods disagree on it if two put it in opposite orders, each by more than any stated margin, and it's otherwise too close to tell if one is within that margin. Signs are counted likewise. A percentage is null where the mean size is within the margin. Agreement between methods doesn't show that they're right.", "quantities": [{"quantity": "the binding energy against the free atoms or radicals, in eV, with the Fermi level at mid-gap in amorphous InGaZn₄O₇", "methods_and_checks": ["Plane-wave PAW DFT, with waves that fade out about a cutoff of 510 eV and end at 561, the one k-point (¼, ¼, ¼) and 0.01 eV of Gaussian smearing. The meta-GGA r²SCAN and the screened hybrid HSE06 each relaxed all the atoms, at a fixed lattice. The learned potential PET-MAD proposed the forms. Each defect is in its lowest held charge, and a group such as OH is whole unless a note says otherwise. A layer's band edges are calculated apart, in the same functional on a k-mesh, and lined up by the potential at its inner atoms. They are the bulk material's, and lack a thin layer's confinement, though a monolayer's are those of the lone sheet. A crystal's have r²SCAN's shift from spin–orbit coupling, which nothing else has, and a glass's lie in the tails of its bands. Against 10 measured activation energies of H₂'s reaction with dangling bonds and of the H's loss, with zero-point terms, HSE06 was 0.35 eV off on average (16% of their size). That missed our marks, but beat predicting no change between like cases. The others' mean misses were: HISS 0.36 eV (17%), r²SCAN 0.39 eV (18%). At the Si and Ge of a channel, its barriers counted from H₂ in the gas were on average 0.33 eV too low (21%), and its energies to free an H atom 0.48 eV too high (18%). Some of the measured barriers count from H₂ dissolved in the oxide, which could move that first error by 0.1 eV (6%) either way. Those are all in Si, SiGe, SiC or SiO₂, and no other material's, passivant's or step's energy was checked. r²SCAN's anharmonic X–H stretches were on average 2.6% from 12 measured ones, some of them on free surfaces. That failed our check, as it did no better between like cases than predicting no change. Against 10 measured levels of dangling bonds at Si and SiC under SiO₂, HSE06 was 0.58 eV off on average (28% of the gap). That failed our check, as it did no better between like cases than predicting no change. On Si its +1/0 levels were on average 0.31 eV too low (28%), and its 0/−1 levels 0.13 eV too high (12%). On SiC those of a C adatom over a second-layer C, which may not be the measured centre, were 2.01 eV too high (62%). Against 46 measured levels of main-group defects in bulk crystals, placed in the middle of such stacks' channels, HSE06 gave a value for 43, and was 0.13 eV off on average (7% of the gap). That missed our marks, but beat predicting no change between like cases. Against 24 measured levels of transition metals placed likewise, HSE06 was 0.18 eV off on average (13% of the gap). That passed our check. Against 9 measured levels in insulators, which are less surely assigned, HSE06 gave a value for 7, and was 0.54 eV off on average (8% of the insulator's calculated gap), mostly too low. That missed our marks, but beat predicting no change between like cases. Against 36 measured valence offsets at insulators, HSE06 was 0.73 eV off on average (36% of their size), mostly too low. That missed our marks, but beat predicting no change between like cases. HSE06's isotropic hyperfine couplings were a median of 22% from 9 measured ones. That missed our marks, but beat predicting no change between like cases."], "members": [{"member": "at a depth of 0.1 Å (O255, which was bonded to two Al and two Zn)", "note": "At mid-gap HSE06 has the charge +2 when bare, and +4 with the passivant. In HSE06's charge +4 the passivant has left the vacancy's neighbours, and bonds only to O101 and O228. That charge's energies and levels are those of the open vacancy with the passivant beside it. Bare: In r²SCAN charge +2 lies 1.45 eV lower, by its relaxation alone, once the defect has moved to a site nearby, which isn't counted here.", "HSE06": 6.35, "HISS": 6.68, "r²SCAN": 5.77}, {"member": "at a depth of 0.7 Å (O94, which was bonded to two Al and one Zn)", "note": "At mid-gap HSE06 has the charge +2 when bare, and +4 with the passivant. In HSE06's charge +4 the passivant has left the vacancy's neighbours, and bonds only to O137 and O96. That charge's energies and levels are those of the open vacancy with the passivant beside it. In HSE06's charge +3 the passivant has left the vacancy's neighbours, and bonds only to O247 and O203. That charge's energies and levels are those of the open vacancy with the passivant beside it. Bare: In HSE06 these atoms have left their sites in the clean stack, by up to 2.1 Å: in charge +2, Zn48 and Al163; in charge +1 and 0, Al163. The energies and levels of such a charge include that rearrangement. Bare: In HSE06's charge +2 the stack has rebonded well beyond the defect, and an atom over 5 Å away has moved by over 1 Å. Its energy and levels include that rearrangement. With the passivant: In HSE06 these atoms have left their sites in the clean stack, by up to 2.1 Å: in charge +4, Zn48 and Al163; in charge +3 and +2, Al163. The energies and levels of such a charge include that rearrangement.", "HSE06": 7.58, "HISS": 7.94, "r²SCAN": 6.95}, {"member": "at a depth of 1.9 Å (O101, which was bonded to four Al)", "note": "At mid-gap HSE06 has the charge +2 when bare, and +4 with the passivant. In HSE06's charge +4 the passivant has left the vacancy's neighbours, and bonds only to O216 and O257. That charge's energies and levels are those of the open vacancy with the passivant beside it.", "HSE06": 6.1, "HISS": 6.3, "r²SCAN": 5.62}, {"member": "at a depth of 5.2 Å (O250, which was bonded to three Al)", "note": "At mid-gap HSE06 has the charge +2 when bare, and +4 with the passivant. In HSE06's charge +4 the passivant has left the vacancy's neighbours, and bonds only to O214 and O73. That charge's energies and levels are those of the open vacancy with the passivant beside it. Bare: In r²SCAN charge +2 lies 0.51 eV lower, by its relaxation alone, once the defect has moved to a site nearby, which isn't counted here. Bare: In HSE06 these atoms have left their sites in the clean stack, by up to 1.8 Å: in charge +2, Al160. The energies and levels of such a charge include that rearrangement. With the passivant: In HSE06 these atoms have left their sites in the clean stack, by up to 2.1 Å: in charge +4, Al160 and O268; in charge +2, Al160 and Al171. The energies and levels of such a charge include that rearrangement.", "HSE06": 5.84, "HISS": 6.18, "r²SCAN": 5.25}], "agreement": {"margin": 0.05, "all methods": {"on_each_member's_sign": {"agree": 4, "disagree": 0}, "on_each_pair's_order": {"agree": 6, "disagree": 0}}, "HISS against HSE06": {"on_each_member's_sign": {"agree": 4, "disagree": 0}, "on_each_pair's_order": {"agree": 6, "disagree": 0}, "mean_difference": 0.308, "mean_absolute_difference_as_percent_of_the_mean_size": 4.8, "mean_absolute_difference_in_changes_between_members_as_percent_of_their_mean_size": 9.0}, "r²SCAN against HSE06": {"on_each_member's_sign": {"agree": 4, "disagree": 0}, "on_each_pair's_order": {"agree": 6, "disagree": 0}, "mean_difference": -0.57, "mean_absolute_difference_as_percent_of_the_mean_size": 8.8, "mean_absolute_difference_in_changes_between_members_as_percent_of_their_mean_size": 8.4}}}, {"quantity": "the energy that passivation takes up, in eV, with atoms exchanged with their elements and the Fermi level at mid-gap in amorphous InGaZn₄O₇", "methods_and_checks": ["Plane-wave PAW DFT, with waves that fade out about a cutoff of 510 eV and end at 561, the one k-point (¼, ¼, ¼) and 0.01 eV of Gaussian smearing. The meta-GGA r²SCAN and the screened hybrid HSE06 each relaxed all the atoms, at a fixed lattice. The learned potential PET-MAD proposed the forms. Each defect is in its lowest held charge, and a group such as OH is whole unless a note says otherwise. A layer's band edges are calculated apart, in the same functional on a k-mesh, and lined up by the potential at its inner atoms. They are the bulk material's, and lack a thin layer's confinement, though a monolayer's are those of the lone sheet. A crystal's have r²SCAN's shift from spin–orbit coupling, which nothing else has, and a glass's lie in the tails of its bands. Against 10 measured activation energies of H₂'s reaction with dangling bonds and of the H's loss, with zero-point terms, HSE06 was 0.35 eV off on average (16% of their size). That missed our marks, but beat predicting no change between like cases. The others' mean misses were: HISS 0.36 eV (17%), r²SCAN 0.39 eV (18%). At the Si and Ge of a channel, its barriers counted from H₂ in the gas were on average 0.33 eV too low (21%), and its energies to free an H atom 0.48 eV too high (18%). Some of the measured barriers count from H₂ dissolved in the oxide, which could move that first error by 0.1 eV (6%) either way. Those are all in Si, SiGe, SiC or SiO₂, and no other material's, passivant's or step's energy was checked. r²SCAN's anharmonic X–H stretches were on average 2.6% from 12 measured ones, some of them on free surfaces. That failed our check, as it did no better between like cases than predicting no change. Against 10 measured levels of dangling bonds at Si and SiC under SiO₂, HSE06 was 0.58 eV off on average (28% of the gap). That failed our check, as it did no better between like cases than predicting no change. On Si its +1/0 levels were on average 0.31 eV too low (28%), and its 0/−1 levels 0.13 eV too high (12%). On SiC those of a C adatom over a second-layer C, which may not be the measured centre, were 2.01 eV too high (62%). Against 46 measured levels of main-group defects in bulk crystals, placed in the middle of such stacks' channels, HSE06 gave a value for 43, and was 0.13 eV off on average (7% of the gap). That missed our marks, but beat predicting no change between like cases. Against 24 measured levels of transition metals placed likewise, HSE06 was 0.18 eV off on average (13% of the gap). That passed our check. Against 9 measured levels in insulators, which are less surely assigned, HSE06 gave a value for 7, and was 0.54 eV off on average (8% of the insulator's calculated gap), mostly too low. That missed our marks, but beat predicting no change between like cases. Against 36 measured valence offsets at insulators, HSE06 was 0.73 eV off on average (36% of their size), mostly too low. That missed our marks, but beat predicting no change between like cases. HSE06's isotropic hyperfine couplings were a median of 22% from 9 measured ones. That missed our marks, but beat predicting no change between like cases."], "members": [{"member": "at a depth of 0.1 Å (O255, which was bonded to two Al and two Zn)", "note": "At mid-gap HSE06 has the charge +2 when bare, and +4 with the passivant. In HSE06's charge +4 the passivant has left the vacancy's neighbours, and bonds only to O101 and O228. That charge's energies and levels are those of the open vacancy with the passivant beside it. Bare: In r²SCAN charge +2 lies 1.45 eV lower, by its relaxation alone, once the defect has moved to a site nearby, which isn't counted here.", "HISS": -2.15}, {"member": "at a depth of 0.7 Å (O94, which was bonded to two Al and one Zn)", "note": "At mid-gap HSE06 has the charge +2 when bare, and +4 with the passivant. In HSE06's charge +4 the passivant has left the vacancy's neighbours, and bonds only to O137 and O96. That charge's energies and levels are those of the open vacancy with the passivant beside it. In HSE06's charge +3 the passivant has left the vacancy's neighbours, and bonds only to O247 and O203. That charge's energies and levels are those of the open vacancy with the passivant beside it. Bare: In HSE06 these atoms have left their sites in the clean stack, by up to 2.1 Å: in charge +2, Zn48 and Al163; in charge +1 and 0, Al163. The energies and levels of such a charge include that rearrangement. Bare: In HSE06's charge +2 the stack has rebonded well beyond the defect, and an atom over 5 Å away has moved by over 1 Å. Its energy and levels include that rearrangement. With the passivant: In HSE06 these atoms have left their sites in the clean stack, by up to 2.1 Å: in charge +4, Zn48 and Al163; in charge +3 and +2, Al163. The energies and levels of such a charge include that rearrangement.", "HSE06": -3.05, "HISS": -3.42}, {"member": "at a depth of 1.9 Å (O101, which was bonded to four Al)", "note": "At mid-gap HSE06 has the charge +2 when bare, and +4 with the passivant. In HSE06's charge +4 the passivant has left the vacancy's neighbours, and bonds only to O216 and O257. That charge's energies and levels are those of the open vacancy with the passivant beside it.", "HSE06": -1.57, "HISS": -1.78, "r²SCAN": -0.95}, {"member": "at a depth of 5.2 Å (O250, which was bonded to three Al)", "note": "At mid-gap HSE06 has the charge +2 when bare, and +4 with the passivant. In HSE06's charge +4 the passivant has left the vacancy's neighbours, and bonds only to O214 and O73. That charge's energies and levels are those of the open vacancy with the passivant beside it. Bare: In r²SCAN charge +2 lies 0.51 eV lower, by its relaxation alone, once the defect has moved to a site nearby, which isn't counted here. Bare: In HSE06 these atoms have left their sites in the clean stack, by up to 1.8 Å: in charge +2, Al160. The energies and levels of such a charge include that rearrangement. With the passivant: In HSE06 these atoms have left their sites in the clean stack, by up to 2.1 Å: in charge +4, Al160 and O268; in charge +2, Al160 and Al171. The energies and levels of such a charge include that rearrangement.", "HSE06": -1.31, "HISS": -1.66, "r²SCAN": -0.58}]}, {"quantity": "the level +4/+2 with the passivant, in eV over the valence edge of amorphous InGaZn₄O₇", "methods_and_checks": ["Plane-wave PAW DFT, with waves that fade out about a cutoff of 510 eV and end at 561, the one k-point (¼, ¼, ¼) and 0.01 eV of Gaussian smearing. The meta-GGA r²SCAN and the screened hybrid HSE06 each relaxed all the atoms, at a fixed lattice. The learned potential PET-MAD proposed the forms. Each defect is in its lowest held charge, and a group such as OH is whole unless a note says otherwise. A layer's band edges are calculated apart, in the same functional on a k-mesh, and lined up by the potential at its inner atoms. They are the bulk material's, and lack a thin layer's confinement, though a monolayer's are those of the lone sheet. A crystal's have r²SCAN's shift from spin–orbit coupling, which nothing else has, and a glass's lie in the tails of its bands. Against 10 measured activation energies of H₂'s reaction with dangling bonds and of the H's loss, with zero-point terms, HSE06 was 0.35 eV off on average (16% of their size). That missed our marks, but beat predicting no change between like cases. The others' mean misses were: HISS 0.36 eV (17%), r²SCAN 0.39 eV (18%). At the Si and Ge of a channel, its barriers counted from H₂ in the gas were on average 0.33 eV too low (21%), and its energies to free an H atom 0.48 eV too high (18%). Some of the measured barriers count from H₂ dissolved in the oxide, which could move that first error by 0.1 eV (6%) either way. Those are all in Si, SiGe, SiC or SiO₂, and no other material's, passivant's or step's energy was checked. r²SCAN's anharmonic X–H stretches were on average 2.6% from 12 measured ones, some of them on free surfaces. That failed our check, as it did no better between like cases than predicting no change. Against 10 measured levels of dangling bonds at Si and SiC under SiO₂, HSE06 was 0.58 eV off on average (28% of the gap). That failed our check, as it did no better between like cases than predicting no change. On Si its +1/0 levels were on average 0.31 eV too low (28%), and its 0/−1 levels 0.13 eV too high (12%). On SiC those of a C adatom over a second-layer C, which may not be the measured centre, were 2.01 eV too high (62%). Against 46 measured levels of main-group defects in bulk crystals, placed in the middle of such stacks' channels, HSE06 gave a value for 43, and was 0.13 eV off on average (7% of the gap). That missed our marks, but beat predicting no change between like cases. Against 24 measured levels of transition metals placed likewise, HSE06 was 0.18 eV off on average (13% of the gap). That passed our check. Against 9 measured levels in insulators, which are less surely assigned, HSE06 gave a value for 7, and was 0.54 eV off on average (8% of the insulator's calculated gap), mostly too low. That missed our marks, but beat predicting no change between like cases. Against 36 measured valence offsets at insulators, HSE06 was 0.73 eV off on average (36% of their size), mostly too low. That missed our marks, but beat predicting no change between like cases. HSE06's isotropic hyperfine couplings were a median of 22% from 9 measured ones. That missed our marks, but beat predicting no change between like cases."], "members": [{"member": "at a depth of 0.1 Å (O255, which was bonded to two Al and two Zn)", "note": "In HSE06's charge +4 the passivant has left the vacancy's neighbours, and bonds only to O101 and O228. That charge's energies and levels are those of the open vacancy with the passivant beside it. Bare: In r²SCAN charge +2 lies 1.45 eV lower, by its relaxation alone, once the defect has moved to a site nearby, which isn't counted here.", "HSE06": 1.7, "HISS": 2.23, "TASK": 0.66, "r²SCAN": 0.76}, {"member": "at a depth of 0.7 Å (O94, which was bonded to two Al and one Zn)", "note": "In HSE06's charge +4 the passivant has left the vacancy's neighbours, and bonds only to O137 and O96. That charge's energies and levels are those of the open vacancy with the passivant beside it. In HSE06's charge +3 the passivant has left the vacancy's neighbours, and bonds only to O247 and O203. That charge's energies and levels are those of the open vacancy with the passivant beside it. Bare: In HSE06 these atoms have left their sites in the clean stack, by up to 2.1 Å: in charge +2, Zn48 and Al163; in charge +1 and 0, Al163. The energies and levels of such a charge include that rearrangement. Bare: In HSE06's charge +2 the stack has rebonded well beyond the defect, and an atom over 5 Å away has moved by over 1 Å. Its energy and levels include that rearrangement. With the passivant: In HSE06 these atoms have left their sites in the clean stack, by up to 2.1 Å: in charge +4, Zn48 and Al163; in charge +3 and +2, Al163. The energies and levels of such a charge include that rearrangement.", "HSE06": 2.6, "HISS": 3.17, "TASK": 1.56, "r²SCAN": 1.63}, {"member": "at a depth of 1.9 Å (O101, which was bonded to four Al)", "note": "In HSE06's charge +4 the passivant has left the vacancy's neighbours, and bonds only to O216 and O257. That charge's energies and levels are those of the open vacancy with the passivant beside it.", "HSE06": 2.11, "HISS": 2.68, "TASK": 1.16, "r²SCAN": 1.22}, {"member": "at a depth of 5.2 Å (O250, which was bonded to three Al)", "note": "In HSE06's charge +4 the passivant has left the vacancy's neighbours, and bonds only to O214 and O73. That charge's energies and levels are those of the open vacancy with the passivant beside it. Bare: In r²SCAN charge +2 lies 0.51 eV lower, by its relaxation alone, once the defect has moved to a site nearby, which isn't counted here. Bare: In HSE06 these atoms have left their sites in the clean stack, by up to 1.8 Å: in charge +2, Al160. The energies and levels of such a charge include that rearrangement. With the passivant: In HSE06 these atoms have left their sites in the clean stack, by up to 2.1 Å: in charge +4, Al160 and O268; in charge +2, Al160 and Al171. The energies and levels of such a charge include that rearrangement.", "HSE06": 2.04, "HISS": 2.65, "r²SCAN": 1.11}]}, {"quantity": "the level +2/+1 with the passivant, in eV over the valence edge of amorphous InGaZn₄O₇", "methods_and_checks": ["Plane-wave PAW DFT, with waves that fade out about a cutoff of 510 eV and end at 561, the one k-point (¼, ¼, ¼) and 0.01 eV of Gaussian smearing. The meta-GGA r²SCAN and the screened hybrid HSE06 each relaxed all the atoms, at a fixed lattice. The learned potential PET-MAD proposed the forms. Each defect is in its lowest held charge, and a group such as OH is whole unless a note says otherwise. A layer's band edges are calculated apart, in the same functional on a k-mesh, and lined up by the potential at its inner atoms. They are the bulk material's, and lack a thin layer's confinement, though a monolayer's are those of the lone sheet. A crystal's have r²SCAN's shift from spin–orbit coupling, which nothing else has, and a glass's lie in the tails of its bands. Against 10 measured activation energies of H₂'s reaction with dangling bonds and of the H's loss, with zero-point terms, HSE06 was 0.35 eV off on average (16% of their size). That missed our marks, but beat predicting no change between like cases. The others' mean misses were: HISS 0.36 eV (17%), r²SCAN 0.39 eV (18%). At the Si and Ge of a channel, its barriers counted from H₂ in the gas were on average 0.33 eV too low (21%), and its energies to free an H atom 0.48 eV too high (18%). Some of the measured barriers count from H₂ dissolved in the oxide, which could move that first error by 0.1 eV (6%) either way. Those are all in Si, SiGe, SiC or SiO₂, and no other material's, passivant's or step's energy was checked. r²SCAN's anharmonic X–H stretches were on average 2.6% from 12 measured ones, some of them on free surfaces. That failed our check, as it did no better between like cases than predicting no change. Against 10 measured levels of dangling bonds at Si and SiC under SiO₂, HSE06 was 0.58 eV off on average (28% of the gap). That failed our check, as it did no better between like cases than predicting no change. On Si its +1/0 levels were on average 0.31 eV too low (28%), and its 0/−1 levels 0.13 eV too high (12%). On SiC those of a C adatom over a second-layer C, which may not be the measured centre, were 2.01 eV too high (62%). Against 46 measured levels of main-group defects in bulk crystals, placed in the middle of such stacks' channels, HSE06 gave a value for 43, and was 0.13 eV off on average (7% of the gap). That missed our marks, but beat predicting no change between like cases. Against 24 measured levels of transition metals placed likewise, HSE06 was 0.18 eV off on average (13% of the gap). That passed our check. Against 9 measured levels in insulators, which are less surely assigned, HSE06 gave a value for 7, and was 0.54 eV off on average (8% of the insulator's calculated gap), mostly too low. That missed our marks, but beat predicting no change between like cases. Against 36 measured valence offsets at insulators, HSE06 was 0.73 eV off on average (36% of their size), mostly too low. That missed our marks, but beat predicting no change between like cases. HSE06's isotropic hyperfine couplings were a median of 22% from 9 measured ones. That missed our marks, but beat predicting no change between like cases."], "members": [{"member": "at a depth of 0.7 Å (O94, which was bonded to two Al and one Zn)", "note": "In HSE06 these two charges are never the lowest together. In HSE06's charge +4 the passivant has left the vacancy's neighbours, and bonds only to O137 and O96. That charge's energies and levels are those of the open vacancy with the passivant beside it. In HSE06's charge +3 the passivant has left the vacancy's neighbours, and bonds only to O247 and O203. That charge's energies and levels are those of the open vacancy with the passivant beside it. Bare: In HSE06 these atoms have left their sites in the clean stack, by up to 2.1 Å: in charge +2, Zn48 and Al163; in charge +1 and 0, Al163. The energies and levels of such a charge include that rearrangement. Bare: In HSE06's charge +2 the stack has rebonded well beyond the defect, and an atom over 5 Å away has moved by over 1 Å. Its energy and levels include that rearrangement. With the passivant: In HSE06 these atoms have left their sites in the clean stack, by up to 2.1 Å: in charge +4, Zn48 and Al163; in charge +3 and +2, Al163. The energies and levels of such a charge include that rearrangement.", "HSE06": 6.32, "HISS": 7.09, "TASK": 5.35}, {"member": "at a depth of 5.2 Å (O250, which was bonded to three Al)", "note": "In HSE06 these two charges are never the lowest together. In HSE06's charge +4 the passivant has left the vacancy's neighbours, and bonds only to O214 and O73. That charge's energies and levels are those of the open vacancy with the passivant beside it. Bare: In r²SCAN charge +2 lies 0.51 eV lower, by its relaxation alone, once the defect has moved to a site nearby, which isn't counted here. Bare: In HSE06 these atoms have left their sites in the clean stack, by up to 1.8 Å: in charge +2, Al160. The energies and levels of such a charge include that rearrangement. With the passivant: In HSE06 these atoms have left their sites in the clean stack, by up to 2.1 Å: in charge +4, Al160 and O268; in charge +2, Al160 and Al171. The energies and levels of such a charge include that rearrangement.", "HSE06": 6.12, "HISS": 7.12, "TASK": 4.86}], "agreement": {"margin": 0.05, "HISS against HSE06": {"on_each_member's_sign": {"agree": 2, "disagree": 0}, "on_each_pair's_order": {"agree": 0, "disagree": 0, "too_close_to_tell": 1}, "mean_difference": 0.885, "mean_absolute_difference_as_percent_of_the_mean_size": 14.2, "mean_absolute_difference_in_changes_between_members_as_percent_of_their_mean_size": 115.0}, "TASK against HSE06": {"on_each_member's_sign": {"agree": 2, "disagree": 0}, "on_each_pair's_order": {"agree": 1, "disagree": 0}, "mean_difference": -1.12, "mean_absolute_difference_as_percent_of_the_mean_size": 17.9, "mean_absolute_difference_in_changes_between_members_as_percent_of_their_mean_size": 145.0}}}, {"quantity": "the level +2/0 with the passivant, in eV over the valence edge of amorphous InGaZn₄O₇", "methods_and_checks": ["Plane-wave PAW DFT, with waves that fade out about a cutoff of 510 eV and end at 561, the one k-point (¼, ¼, ¼) and 0.01 eV of Gaussian smearing. The meta-GGA r²SCAN and the screened hybrid HSE06 each relaxed all the atoms, at a fixed lattice. The learned potential PET-MAD proposed the forms. Each defect is in its lowest held charge, and a group such as OH is whole unless a note says otherwise. A layer's band edges are calculated apart, in the same functional on a k-mesh, and lined up by the potential at its inner atoms. They are the bulk material's, and lack a thin layer's confinement, though a monolayer's are those of the lone sheet. A crystal's have r²SCAN's shift from spin–orbit coupling, which nothing else has, and a glass's lie in the tails of its bands. Against 10 measured activation energies of H₂'s reaction with dangling bonds and of the H's loss, with zero-point terms, HSE06 was 0.35 eV off on average (16% of their size). That missed our marks, but beat predicting no change between like cases. The others' mean misses were: HISS 0.36 eV (17%), r²SCAN 0.39 eV (18%). At the Si and Ge of a channel, its barriers counted from H₂ in the gas were on average 0.33 eV too low (21%), and its energies to free an H atom 0.48 eV too high (18%). Some of the measured barriers count from H₂ dissolved in the oxide, which could move that first error by 0.1 eV (6%) either way. Those are all in Si, SiGe, SiC or SiO₂, and no other material's, passivant's or step's energy was checked. r²SCAN's anharmonic X–H stretches were on average 2.6% from 12 measured ones, some of them on free surfaces. That failed our check, as it did no better between like cases than predicting no change. Against 10 measured levels of dangling bonds at Si and SiC under SiO₂, HSE06 was 0.58 eV off on average (28% of the gap). That failed our check, as it did no better between like cases than predicting no change. On Si its +1/0 levels were on average 0.31 eV too low (28%), and its 0/−1 levels 0.13 eV too high (12%). On SiC those of a C adatom over a second-layer C, which may not be the measured centre, were 2.01 eV too high (62%). Against 46 measured levels of main-group defects in bulk crystals, placed in the middle of such stacks' channels, HSE06 gave a value for 43, and was 0.13 eV off on average (7% of the gap). That missed our marks, but beat predicting no change between like cases. Against 24 measured levels of transition metals placed likewise, HSE06 was 0.18 eV off on average (13% of the gap). That passed our check. Against 9 measured levels in insulators, which are less surely assigned, HSE06 gave a value for 7, and was 0.54 eV off on average (8% of the insulator's calculated gap), mostly too low. That missed our marks, but beat predicting no change between like cases. Against 36 measured valence offsets at insulators, HSE06 was 0.73 eV off on average (36% of their size), mostly too low. That missed our marks, but beat predicting no change between like cases. HSE06's isotropic hyperfine couplings were a median of 22% from 9 measured ones. That missed our marks, but beat predicting no change between like cases."], "members": [{"member": "at a depth of 0.7 Å (O94, which was bonded to two Al and one Zn)", "note": "In HSE06's charge +4 the passivant has left the vacancy's neighbours, and bonds only to O137 and O96. That charge's energies and levels are those of the open vacancy with the passivant beside it. In HSE06's charge +3 the passivant has left the vacancy's neighbours, and bonds only to O247 and O203. That charge's energies and levels are those of the open vacancy with the passivant beside it. Bare: In HSE06 these atoms have left their sites in the clean stack, by up to 2.1 Å: in charge +2, Zn48 and Al163; in charge +1 and 0, Al163. The energies and levels of such a charge include that rearrangement. Bare: In HSE06's charge +2 the stack has rebonded well beyond the defect, and an atom over 5 Å away has moved by over 1 Å. Its energy and levels include that rearrangement. With the passivant: In HSE06 these atoms have left their sites in the clean stack, by up to 2.1 Å: in charge +4, Zn48 and Al163; in charge +3 and +2, Al163. The energies and levels of such a charge include that rearrangement.", "HSE06": 3.3, "HISS": 3.89, "TASK": 2.41, "r²SCAN": 2.33}, {"member": "at a depth of 1.9 Å (O101, which was bonded to four Al)", "note": "In HSE06's charge +4 the passivant has left the vacancy's neighbours, and bonds only to O216 and O257. That charge's energies and levels are those of the open vacancy with the passivant beside it.", "HSE06": 3.29, "HISS": 3.86, "TASK": 2.46, "r²SCAN": 2.34}, {"member": "at a depth of 5.2 Å (O250, which was bonded to three Al)", "note": "In HSE06's charge +4 the passivant has left the vacancy's neighbours, and bonds only to O214 and O73. That charge's energies and levels are those of the open vacancy with the passivant beside it. Bare: In r²SCAN charge +2 lies 0.51 eV lower, by its relaxation alone, once the defect has moved to a site nearby, which isn't counted here. Bare: In HSE06 these atoms have left their sites in the clean stack, by up to 1.8 Å: in charge +2, Al160. The energies and levels of such a charge include that rearrangement. With the passivant: In HSE06 these atoms have left their sites in the clean stack, by up to 2.1 Å: in charge +4, Al160 and O268; in charge +2, Al160 and Al171. The energies and levels of such a charge include that rearrangement.", "HSE06": 3.27, "HISS": 3.93, "TASK": 2.2, "r²SCAN": 2.3}], "agreement": {"margin": 0.05, "HISS against HSE06": {"on_each_member's_sign": {"agree": 3, "disagree": 0}, "on_each_pair's_order": {"agree": 0, "disagree": 0, "too_close_to_tell": 3}, "mean_difference": 0.607, "mean_absolute_difference_as_percent_of_the_mean_size": 18.5, "mean_absolute_difference_in_changes_between_members_as_percent_of_their_mean_size": null}, "TASK against HSE06": {"on_each_member's_sign": {"agree": 3, "disagree": 0}, "on_each_pair's_order": {"agree": 0, "disagree": 0, "too_close_to_tell": 3}, "mean_difference": -0.93, "mean_absolute_difference_as_percent_of_the_mean_size": 28.3, "mean_absolute_difference_in_changes_between_members_as_percent_of_their_mean_size": null}, "r²SCAN against HSE06": {"on_each_member's_sign": {"agree": 3, "disagree": 0}, "on_each_pair's_order": {"agree": 0, "disagree": 0, "too_close_to_tell": 3}, "mean_difference": -0.963, "mean_absolute_difference_as_percent_of_the_mean_size": 29.3, "mean_absolute_difference_in_changes_between_members_as_percent_of_their_mean_size": null}}}, {"quantity": "the level +1/0 with the passivant, in eV over the valence edge of amorphous InGaZn₄O₇", "methods_and_checks": ["Plane-wave PAW DFT, with waves that fade out about a cutoff of 510 eV and end at 561, the one k-point (¼, ¼, ¼) and 0.01 eV of Gaussian smearing. The meta-GGA r²SCAN and the screened hybrid HSE06 each relaxed all the atoms, at a fixed lattice. The learned potential PET-MAD proposed the forms. Each defect is in its lowest held charge, and a group such as OH is whole unless a note says otherwise. A layer's band edges are calculated apart, in the same functional on a k-mesh, and lined up by the potential at its inner atoms. They are the bulk material's, and lack a thin layer's confinement, though a monolayer's are those of the lone sheet. A crystal's have r²SCAN's shift from spin–orbit coupling, which nothing else has, and a glass's lie in the tails of its bands. Against 10 measured activation energies of H₂'s reaction with dangling bonds and of the H's loss, with zero-point terms, HSE06 was 0.35 eV off on average (16% of their size). That missed our marks, but beat predicting no change between like cases. The others' mean misses were: HISS 0.36 eV (17%), r²SCAN 0.39 eV (18%). At the Si and Ge of a channel, its barriers counted from H₂ in the gas were on average 0.33 eV too low (21%), and its energies to free an H atom 0.48 eV too high (18%). Some of the measured barriers count from H₂ dissolved in the oxide, which could move that first error by 0.1 eV (6%) either way. Those are all in Si, SiGe, SiC or SiO₂, and no other material's, passivant's or step's energy was checked. r²SCAN's anharmonic X–H stretches were on average 2.6% from 12 measured ones, some of them on free surfaces. That failed our check, as it did no better between like cases than predicting no change. Against 10 measured levels of dangling bonds at Si and SiC under SiO₂, HSE06 was 0.58 eV off on average (28% of the gap). That failed our check, as it did no better between like cases than predicting no change. On Si its +1/0 levels were on average 0.31 eV too low (28%), and its 0/−1 levels 0.13 eV too high (12%). On SiC those of a C adatom over a second-layer C, which may not be the measured centre, were 2.01 eV too high (62%). Against 46 measured levels of main-group defects in bulk crystals, placed in the middle of such stacks' channels, HSE06 gave a value for 43, and was 0.13 eV off on average (7% of the gap). That missed our marks, but beat predicting no change between like cases. Against 24 measured levels of transition metals placed likewise, HSE06 was 0.18 eV off on average (13% of the gap). That passed our check. Against 9 measured levels in insulators, which are less surely assigned, HSE06 gave a value for 7, and was 0.54 eV off on average (8% of the insulator's calculated gap), mostly too low. That missed our marks, but beat predicting no change between like cases. Against 36 measured valence offsets at insulators, HSE06 was 0.73 eV off on average (36% of their size), mostly too low. That missed our marks, but beat predicting no change between like cases. HSE06's isotropic hyperfine couplings were a median of 22% from 9 measured ones. That missed our marks, but beat predicting no change between like cases."], "members": [{"member": "at a depth of 0.7 Å (O94, which was bonded to two Al and one Zn)", "note": "In HSE06 these two charges are never the lowest together. In HSE06's charge +4 the passivant has left the vacancy's neighbours, and bonds only to O137 and O96. That charge's energies and levels are those of the open vacancy with the passivant beside it. In HSE06's charge +3 the passivant has left the vacancy's neighbours, and bonds only to O247 and O203. That charge's energies and levels are those of the open vacancy with the passivant beside it. Bare: In HSE06 these atoms have left their sites in the clean stack, by up to 2.1 Å: in charge +2, Zn48 and Al163; in charge +1 and 0, Al163. The energies and levels of such a charge include that rearrangement. Bare: In HSE06's charge +2 the stack has rebonded well beyond the defect, and an atom over 5 Å away has moved by over 1 Å. Its energy and levels include that rearrangement. With the passivant: In HSE06 these atoms have left their sites in the clean stack, by up to 2.1 Å: in charge +4, Zn48 and Al163; in charge +3 and +2, Al163. The energies and levels of such a charge include that rearrangement.", "HSE06": 0.28, "HISS": 0.69, "TASK": -0.54}, {"member": "at a depth of 5.2 Å (O250, which was bonded to three Al)", "note": "In HSE06 these two charges are never the lowest together. In HSE06's charge +4 the passivant has left the vacancy's neighbours, and bonds only to O214 and O73. That charge's energies and levels are those of the open vacancy with the passivant beside it. Bare: In r²SCAN charge +2 lies 0.51 eV lower, by its relaxation alone, once the defect has moved to a site nearby, which isn't counted here. Bare: In HSE06 these atoms have left their sites in the clean stack, by up to 1.8 Å: in charge +2, Al160. The energies and levels of such a charge include that rearrangement. With the passivant: In HSE06 these atoms have left their sites in the clean stack, by up to 2.1 Å: in charge +4, Al160 and O268; in charge +2, Al160 and Al171. The energies and levels of such a charge include that rearrangement.", "HSE06": 0.43, "HISS": 0.74, "TASK": -0.46}], "agreement": {"margin": 0.05, "HISS against HSE06": {"on_each_member's_sign": {"agree": 2, "disagree": 0}, "on_each_pair's_order": {"agree": 0, "disagree": 0, "too_close_to_tell": 1}, "mean_difference": 0.36, "mean_absolute_difference_as_percent_of_the_mean_size": 101.4, "mean_absolute_difference_in_changes_between_members_as_percent_of_their_mean_size": 66.7}, "TASK against HSE06": {"on_each_member's_sign": {"agree": 0, "disagree": 2}, "on_each_pair's_order": {"agree": 1, "disagree": 0}, "mean_difference": -0.855, "mean_absolute_difference_as_percent_of_the_mean_size": 240.8, "mean_absolute_difference_in_changes_between_members_as_percent_of_their_mean_size": 46.7}}}]}